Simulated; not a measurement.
{"formula": "Mg2TeO5", "space_group": "C2/c", "property": "spin–orbit splittings at the band edges", "method": {"name": "r²SCAN with spin–orbit coupling", "program": "dft", "known_error": "In our tests on 11 semiconductors with no atom heavier than tellurium, r²SCAN's split-off energies were typically 5% under the measured ones (in Carrier and Wei, arXiv:cond-mat/0403409), while its gaps are usually too narrow, and its spin splittings have had only one test against measurement (Sakano et al., arXiv:1205.3005)."}, "notes": ["The bands, and so the gap, were made self-consistent with spin–orbit coupling, with no atom moved.", "The crystal has an inversion, which with time reversal keeps every level twofold, so no band's spins are split.", "Coordinates of k are in the reciprocal axes of the conventional cell.", "The remaining notes are on the crystal's structure and ground state.", "The gap in r²SCAN is typically 20 to 30% too narrow, by our tests."], "values": {"r²SCAN_gap_without_the_coupling_eV": 3.27, "r²SCAN_gap_with_the_coupling_eV": 3.28, "valence_top_at": "zone-boundary point k = (0.5, 0.5, 0)", "conduction_bottom_at": "Γ", "valence_spin_splitting_meV": 0, "valence_spin_splitting_coefficient_α_eV_Å": 0, "conduction_spin_splitting_meV": 0, "conduction_spin_splitting_coefficient_α_eV_Å": 0}, "structure": {"cell": {"a": 10.36, "b": 5.153, "c": 7.182, "beta": 112.34}, "sites": [["Mg", "8f", 0.1356, 0.4837, 0.2354], ["Te", "4a", 0, 0, 0], ["O", "4e", 0, 0.8192, 0.25], ["O", "8f", 0.0775, 0.3189, 0.4562], ["O", "8f", 0.1778, 0.1403, 0.1425]], "relaxed_in": "r²SCAN", "starting_structure": "a calculated one from the Alexandria database"}, "ground_state": {"method": "r²SCAN", "program": "dft", "energy_above_hull_meV_per_atom": 10, "magnetic_order": "none"}, "notes_on_the_results": {"notes": ["Without the coupling, neither edge is a threefold level that lies clear of the other bands, so no split-off energy is given."]}, "run_times": {"this_property": ["r²SCAN+SOC single point with band energies (16 atoms, 60 k-points, with a search for the band edges over many further k-points): 11 s on 16 vCPUs (AMD EPYC)."]}}